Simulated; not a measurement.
{"fragment": "SiClI2", "formula": "SiClI2", "face": "CoSi(100)", "about": "Part of a network of reactions for the thermal atomic layer deposition of CoSi on itself. The slab was cut from the crystal at rev-vdW-DF2's lattice (a = 4.419 Å), and is 7.5 Å thick, with its lowest 50% of atoms held and Co and Si outermost. In rev-vdW-DF2 it had the lowest surface energy, by only 1 to 3%, of 29 endings of 6 low-index faces that aren't polar, each in its smallest cell, at chemical potentials midway between those of the film's equilibria with its two neighbouring solids. In rev-vdW-DF2's tests of this slab with Cl, CO and an adatom, a finer k-mesh than the energies' moved an energy of adsorption by up to 0.008 eV (0.5%), a wider cell (where the site was the same) by 0.005 eV (0.3%), and more held layers by 0.01 eV (0.7%), where the percentages are of those energies' mean size. The clean slab has no moment in rev-vdW-DF2, but r²SCAN+rVV10 has a magnetic state that is 20 meV an atom lower, which isn't used.", "method": "Plane-wave PAW DFT. rev-vdW-DF2 made the structures and vibrations, from starts that learned potentials proposed, and r²SCAN+rVV10, optB88-vdW and RPBE are single points on those structures. optB88-vdW is close kin to rev-vdW-DF2, so their agreement shows little, and RPBE has no dispersion, so it binds large fragments too weakly. A star marks what is adsorbed. Each fragment is alone in its cell on a clean face, where a film that grows is crowded and rough. Energies are electronic, with no zero-point energy unless they say so. The slab is Co48Si48, with its lowest 48 atoms held, in a cell of 1.17 nm² by 25 Å, with a dipole correction. Its k-mesh is 2×2 shifted for structures and 3×3 for energies, which are extrapolated from a Gaussian smearing of 0.2 eV. Each energy had a search for lower electronic states. rev-vdW-DF2's also tested for a magnet, and the other methods have spin only where it found one. Free molecules and solids were relaxed in rev-vdW-DF2 too, in cells and meshes of their own, and each method has one cutoff for them and the slab. Atoms count as bonded within 1.22 times the sum of their covalent radii plus 0.1 Å, and hollows of different stacking aren't told apart. Wavenumbers are with the slab held still, so by the reduced mass the stretch of a bond to one of its atoms is too low, by up to about half where that atom is much the lighter.", "search": "The learned potential PET-MAD relaxed 112 starts, which were made by docking it at random sites. It then tried 64 changes to the lowest. Another learned potential relaxed 144 more starts. DFT relaxed 3 of the proposed structures.", "known_errors": ["Against 9 binding energies of H, O and small molecules on Ru, Rh and Ir, derived from measurements, the mean absolute error was 0.33 eV (29% of the mean size) in rev-vdW-DF2, 0.49 (43%) in r²SCAN+rVV10, 0.33 (29%) in optB88-vdW and 0.29 (25%) in RPBE. In rev-vdW-DF2, all of them were too strong. RPBE's error is mostly that of NH₃ and two alkanes, which it binds too weakly or not at all. In rev-vdW-DF2, 7 differences between them of over 0.2 eV (0.61 on average) were 25% off, and 100% had the right sign. So rev-vdW-DF2 missed our pass mark (0.2 eV and 25%, with differences under 50% off and 85% right in sign). Trends between faces are barely tested. No measured case had a halogen, a precursor or a large ligand, or was on Mo or a compound.", "A random 75 early fragments were searched again, about three times as hard and from another seed. In rev-vdW-DF2 that found a state over 0.1 eV lower (3% of a mean formation energy) in 6 of them, by at most 0.8 eV. The larger ones among them had had about 50 to 65 starts on PET-MAD, where later ones have 112."], "first_starts_that_became_something_else_on_PET-MAD": {"SiClI* + I*": 59, "SiCl* + 2 I*": 4, "SiI2* + Cl*": 1}, "formation_energy_eV": {"reaction": "HCl(g) + SiH4(g) + 2 HI(g) → SiClI2* + 3.5 H2(g)", "rev-vdW-DF2": -4.66, "r²SCAN+rVV10": -4.82, "optB88-vdW": -4.68, "RPBE": -3.18, "range": "1.64 eV, 38% of their mean size (0.16 eV without RPBE)", "signs": "agree"}, "in_rev-vdW-DF2": {"bonded": "Si to 1 Co; I to 1 Co (×2)", "bonds_to_the_slab_Å": {"Si2–Co(s)": [2.18], "I3–Co(s)": [2.64], "I4–Co(s)": [2.61]}, "own_bonds_Å": {"Cl1–Si2": 2.09, "Si2–I3": 2.8, "Si2–I4": 2.83}, "bader_charge_e": -0.13, "bader_charges_e": {"Cl1": -0.73, "Si2": 1.14, "I3": -0.27, "I4": -0.27}, "work_function_eV": {"clean": 4.79, "with_it": 5.0}, "d_band_centre_of_the_bonded_atoms_when_clean_eV": -1.05, "largest_move_of_a_slab_atom_Å": 0.16, "wavenumbers_cm-1": "33 40 55 64 84 89 101 106 135 192 271 501", "poses_and_their_eV_above_it_on_the_structures_mesh": [["Si to 1 Co; I to 1 Co (×2)", 0.0], ["Cl to 1 Co; Si to 2 Co and 3 Si; I to 1 Co and 1 Si; I to 1 Co", 0.25], ["Cl to 1 Co; Si to 2 Co and 3 Si; I to 1 Co (×2)", 0.34]], "structure_Å": "Cl1 0.00 0.00 3.88; Si2 0.92 0.05 2.00; I3 2.60 2.23 2.50; I4 2.73 -2.05 2.49; Co(s) -0.02 0.05 0.03; Co(s) 2.97 3.11 0.04; Co(s) 2.96 -3.01 0.08"}, "run_times": ["a search for a fragment's poses with the learned potential PET-MAD (100 atoms): 547 s on 16 vCPUs (AMD EPYC).", "relaxations with a learned potential, and not DFT (100 atoms): 21 s on one shared H100.", "rev-vdW-DF2 relaxation of a slab, 4 runs (96 to 100 atoms): 26 to 240 s each on 16 vCPUs (AMD EPYC, Intel Xeon).", "rev-vdW-DF2 single point on a slab, with a search for lower electronic states, 3 runs (96 to 100 atoms): 18 to 498 s each on 16 vCPUs (AMD EPYC).", "r²SCAN+rVV10 single point on a slab, with a search for lower electronic states, 2 runs (96 to 100 atoms): 118 to 173 s each on 16 vCPUs (AMD EPYC).", "optB88-vdW single point on a slab, with a search for lower electronic states, 2 runs (96 to 100 atoms): 42 to 56 s each on 16 vCPUs (AMD EPYC).", "RPBE single point on a slab, with a search for lower electronic states, 2 runs (96 to 100 atoms): 36 to 43 s each on 16 vCPUs (AMD EPYC).", "rev-vdW-DF2 force constants of an adsorbate by finite differences in the DFT code (100 atoms): 480 s on 16 vCPUs (AMD EPYC)."]}